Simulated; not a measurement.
{"defect": "Al in place of Si", "place": "1.7 Å into the amorphous SiO₂ from interface 1, the metal face, (0001), of Al₀.₂₅Ga₀.₇₅N under SiO₂", "stack": "SiO₂ on the polar faces of Al₀.₂₅Ga₀.₇₅N", "series": ["Al on the Si site of amorphous SiO₂ in a stack of SiO₂ on the polar faces of Al₀.₂₅Ga₀.₇₅N, by its depth at interface 1, the metal face, (0001), of Al₀.₂₅Ga₀.₇₅N under SiO₂"], "model": "The clean cell has 266 atoms and is 11.5 × 11.5 Å in the plane. It repeats 12 Å of Al₀.₂₅Ga₀.₇₅N and 13 Å of amorphous SiO₂, with no vacuum. In the plane the Al₀.₂₅Ga₀.₇₅N has r²SCAN's lattice constant of GaN (a = 3.184 Å). About a quarter of each plane's cations are Al, at random, but its band edges are an ordered alloy's. The film is one small, fully bonded network of about 2.3 g/cm³, which stands in for the glass. Interface 1 has nine Ga–O and three Al–O bonds to the film. Interface 2 has seven N–Si and four N–Ga bonds to the film, with four Ga atoms in the film beside it. Both faces' bonding was chosen by counting electrons, to fill every bond and to offset the crystal's polarisation. The cell has one threefold Al atom and three threefold O atoms. The cell began with the bonds of a model of SiO₂ on the polar faces of GaN. That is one of 48 networks that were annealed by switching bonds under a model of springs, with six H atoms on chosen sorts of site. The learned potential PET-MAD relaxed the lowest, and r²SCAN chose among eight for a low energy, a clean gap, a small field in the channel and a usual density. The cell was aged until 47 anneals and pushes with PET-MAD proposed nothing that r²SCAN put 0.01 eV lower. r²SCAN then relaxed its atoms and its period. A real interface has many local structures, and this is only one.", "method": "Plane-wave PAW DFT in our DFT code, with waves that fade out about a cutoff of 510 eV and end at 561, the one k-point (¼, ¼, ¼) and 0.01 eV of Gaussian smearing. The meta-GGA r²SCAN and the screened hybrid HSE06 each relaxed all the atoms, at a fixed lattice. The learned potential PET-MAD, which knows no charge, relaxed 48 starts near this site and proposed 15 forms. Rough neutral single points, and then the relaxed states' orbitals, suggested which charges could be stable with the Fermi level between about -1.0 and 5.3 eV on HSE06's scale below. No charge past ±4 was tried, nor past ±2 in a cell that differs from the clean one only by an O atom or an added H. r²SCAN relaxed the likeliest forms, and some that were built by rule, with the charge +3, +2, +1, 0 or −1. In each charge that it held, it also relaxed any new form among the lowest two that another learned potential found from those forms and 32 or more distortions. That search had two rounds, whose starts and forms are counted together, repeats included. The second had more and other distortions, and handed up to twice as many forms to r²SCAN. HSE06 relaxed the lowest of them and further starts, with the charge +1, 0 or −1. Each charge's lowest state was then solved again, in every functional, with a free spin and a search for lower electronic states. A charge counts only if it stays at the defect. Its periodic images are removed by this study's own solution of Komsa and Pasquarello's model, with a Gaussian charge and a fitted dipole between layers of calculated permittivity, lined up at the far atoms. As a check, HSE06 relaxed each state again in a cell of twice the area, without that search. A layer's band edges are calculated apart, in the same functional on a k-mesh, and lined up by the potential at its inner atoms. They are the bulk material's, and lack a thin layer's confinement, though a monolayer's are those of the lone sheet. A crystal's have r²SCAN's shift from spin–orbit coupling, which nothing else has, and a glass's lie in the tails of its bands. No energy has vibrations or temperature.", "known_errors": "Against 10 measured levels of dangling bonds at Si and SiC under SiO₂, HSE06 was 0.58 eV off on average (28% of the gap). That failed our check, as it did no better between like cases than predicting no change. On Si its +1/0 levels were on average 0.31 eV too low (28%), and its 0/−1 levels 0.13 eV too high (12%). On SiC those of a C adatom over a second-layer C, which may not be the measured centre, were 2.01 eV too high (62%). On the hollow site, which was tried afterwards, its +1/0 level was 0.43 eV too low (13%), and its 0/−1 level 0.92 eV too high (28%). Against 46 measured levels of main-group defects in bulk crystals, placed in the middle of such stacks' channels, HSE06 gave a value for 43, and was 0.13 eV off on average (7% of the gap). That missed our marks, but beat predicting no change between like cases. Against 24 measured levels of transition metals placed likewise, HSE06 was 0.18 eV off on average (13% of the gap). That passed our check. Against 9 measured levels in insulators, which are less surely assigned, HSE06 gave a value for 7, and was 0.54 eV off on average (8% of the insulator's calculated gap), mostly too low. That missed our marks, but beat predicting no change between like cases. Against 36 measured valence offsets at insulators, HSE06 was 0.73 eV off on average (36% of their size), mostly too low. That missed our marks, but beat predicting no change between like cases. HSE06's isotropic hyperfine couplings were a median of 22% from 9 measured ones. That missed our marks, but beat predicting no change between like cases. This stack's HSE06 barrier for holes from Al₀.₂₅Ga₀.₇₅N into amorphous SiO₂, at its (0001) face, is 2.27 eV (70%) under one laboratory's measurement. A 4×4 k-mesh moved r²SCAN's formation energies of seven defects by up to 0.03 eV (about 1%) in a stack on Si that is 12 Å wide, and a Si vacancy's by 0.18 eV (about 5%) in one of 11 Å. The search for forms had one round unless the method says two, and it can miss a lower one, above all in a glass. After one round, a harder search put some charge over 0.1 eV lower in r²SCAN in 18 of 70 random defects, by 0.55 eV on average (19% of those formation energies) and up to 1.3. After two, a third round did so in 8 of 50 others, by 0.47 eV on average (23% of those formation energies) and up to 1.0. A state with fewer than two unpaired electrons had our DFT code's light search for lower electronic states, and its standard one lowered none of 180 such states. In 139 defects, VASP's r²SCAN levels on the same structures differed by 0.02 eV on average (0.8% of the first layer's HSE06 gap).", "notes": ["In HSE06's charge +1 the stack's own anions have bonded to each other (N129–O238), which takes two holes. A level that makes such a bond may be the stack's own, and the search reaches it beside only some defects.", "The defect may have further levels in its own layer's wider gap, since a charge whose orbital lies in the bands of Al₀.₂₅Ga₀.₇₅N can't be kept on it here."], "conventions": "Edges, levels and orbitals count from each functional's own valence edge of Al₀.₂₅Ga₀.₇₅N, where that layer comes nearest to the defect. A formation energy has the Fermi level there, and exchanges atoms with fcc Al and Si. A solid element has its r²SCAN structure, a dense k-mesh, and no spin unless it's Cr, Mn, Fe, Co or Ni. A hybrid's energy for a metal is a doubtful zero, as the program often warned there of an unstable state, and its search lowered Co and Ni by 0.1 to 0.3 eV an atom. Atoms keep their numbers in the clean stack. The near atoms' places count from the defect's centre, with z across the layers. Each is at its periodic image nearest that, so a bond may cross the cell's edge. An IAO charge is an atom's charge in our DFT code's intrinsic atomic orbitals. A distortion includes any shift of whole layers against each other, which so small a cell can exaggerate.", "the_site_in_the_clean_stack_in_HSE06": {"atoms": [{"atom": "Si185", "bonds_angstrom": ["O 1.604", "O 1.613", "O 1.620", "O 1.711"], "bond_angles_degrees": [104.1, 105.0, 107.2, 112.2, 113.2, 115.0], "iao_charge": 1.79}]}, "band_edges_eV": {"HSE06": {"Al₀.₂₅Ga₀.₇₅N": {"valence": 0.0, "conduction": 3.72}, "amorphous SiO₂": {"valence": -1.0, "conduction": 6.47}}, "HISS": {"Al₀.₂₅Ga₀.₇₅N": {"valence": 0.0, "conduction": 4.6}, "amorphous SiO₂": {"valence": -1.26, "conduction": 7.28}}, "TASK": {"Al₀.₂₅Ga₀.₇₅N": {"valence": 0.0, "conduction": 3.68}, "amorphous SiO₂": {"valence": -0.9, "conduction": 7.59}}, "r²SCAN": {"Al₀.₂₅Ga₀.₇₅N": {"valence": 0.0, "conduction": 2.9}, "amorphous SiO₂": {"valence": -0.74, "conduction": 5.62}}, "G₀W₀ from HSE06, in the bulk crystal, on HSE06's scale, with no like correction to the defect's levels": {"known_error": "G₀W₀'s edges aren't shown to be better than the hybrids'. It has no vertex terms or vibrations, its gap of Si is 1.41 eV, or 26% over the 1.12 measured at room temperature, and a start from r²SCAN made seven crystals' gaps 6 to 15% narrower.", "Al₀.₂₅Ga₀.₇₅N": {"valence": -0.83, "conduction": 3.65}}}, "lowest held charges as the Fermi level rises through the gap of Al₀.₂₅Ga₀.₇₅N": {"HSE06": ["+1", "0", "−1"], "HISS": ["+1", "0", "−1"], "TASK": ["0", "−1"], "r²SCAN": ["0", "−1"]}, "charge_transition_levels": [{"charges": "+1/0", "eV": {"HSE06": 0.64, "HISS": 1.06, "TASK": -0.26, "r²SCAN": -0.14}, "against Al₀.₂₅Ga₀.₇₅N": {"in the gap": ["HSE06", "HISS"], "under the valence edge": ["TASK", "r²SCAN"]}, "in_HSE06": {"both_charges_can_be_the_lowest": true, "mass_weighted_distortion_angstrom_root_u": 4.3, "note": "The two charges differ in their bonds, so the distortion and any relaxation energy include that rebonding, which may have a barrier.", "from the edges of Al₀.₂₅Ga₀.₇₅N, eV": {"over_valence": 0.64, "under_conduction": 3.08}, "from the edges of amorphous SiO₂, eV": {"over_valence": 1.64, "under_conduction": 5.83}, "at the fixed atoms of charge +1": {"vertical_level_eV": 3.98, "relaxation_energy_eV": 3.34}, "eV in a cell of twice the area": 0.57}}, {"charges": "0/−1", "eV": {"HSE06": 0.94, "HISS": 1.27, "TASK": 0.32, "r²SCAN": 0.48}, "against Al₀.₂₅Ga₀.₇₅N": {"in the gap": ["HSE06", "HISS", "TASK", "r²SCAN"]}, "in_HSE06": {"both_charges_can_be_the_lowest": true, "mass_weighted_distortion_angstrom_root_u": 4.4, "from the edges of Al₀.₂₅Ga₀.₇₅N, eV": {"over_valence": 0.94, "under_conduction": 2.78}, "from the edges of amorphous SiO₂, eV": {"over_valence": 1.94, "under_conduction": 5.53}, "at the fixed atoms of charge 0": {"vertical_level_eV": 2.2, "relaxation_energy_eV": 1.26}, "at the fixed atoms of charge −1": {"vertical_level_eV": 0.09, "relaxation_energy_eV": 0.85}, "eV in a cell of twice the area": 0.93}}], "U = E(q+1) + E(q−1) − 2E(q), in eV, by q": {"0": {"HSE06": 0.3, "HISS": 0.2, "TASK": 0.58, "r²SCAN": 0.62}}, "charge_states": [{"charge": "+1", "formation_energy_eV": {"HSE06": 1.7, "HISS": 1.41, "r²SCAN": 2.22}, "in_HSE06": {"net_spin_moment_mu_B": 0, "atoms": [{"atom": "Al267", "bonds_angstrom": {"O228": 1.677, "O153": 1.743, "O243": 1.785, "O238": 1.951}, "bond_angles_degrees": [88.6, 95.1, 107.6, 112.4, 119.2, 125.0], "iao_charge": 1.42}, {"atom": "Ga114", "bonds_angstrom": {"N100": 1.887, "N105": 1.889, "N91": 1.892}, "bond_angles_degrees": [114.9, 116.6, 119.3], "iao_charge": 0.9, "iao_charge_in_the_clean_stack": 0.86}, {"atom": "N129", "bonds_angstrom": {"O238": 1.567, "Al145": 1.951, "Al136": 1.962, "Ga150": 1.989}, "bond_angles_degrees": [60.5, 83.6, 103.3, 112.2, 120.2, 121.1], "iao_charge": -0.62, "iao_charge_in_the_clean_stack": -0.98}], "new_bonds_angstrom": {"N129–O238": 1.57, "Ga142–O153": 2.21, "O153–Al267": 1.74, "O228–Al267": 1.68, "O238–Al267": 1.95, "O243–Al267": 1.79}, "broken_bonds_angstrom": {"Ga114–N129": 2.49}, "largest_move_of_a_host_atom_angstrom": {"within 5 Å": 1.03, "beyond": 0.2}, "included_correction_for_periodic_images_eV": 0.08, "near_atoms_angstrom": {"Al267": [0.14, -0.16, -0.03], "O228": [0.33, 0.6, 1.45], "O243": [-1.05, -1.45, -0.37], "O238": [-0.52, 1.05, -1.41], "O153": [1.54, -0.45, -1.02], "N129": [-0.3, 0.32, -2.78], "Si189": [0.54, 2.14, 1.9], "Ga150": [-0.78, -1.57, -2.37], "Al136": [1.59, 0.7, -2.42], "O242": [-0.47, 3.0, 0.97], "Si204": [-2.69, -1.85, 0.0], "Al145": [-1.65, 1.73, -2.64], "O261": [-3.48, -0.66, -0.73], "O226": [2.06, 2.6, 1.59], "O235": [0.8, -2.58, 2.6], "Ga142": [2.44, -2.04, -2.27], "O265": [-3.24, -1.74, 1.52], "Ga114": [-0.27, 0.38, -5.27], "N105": [-0.71, -1.42, -5.59], "N91": [1.53, 0.84, -5.6], "N100": [-1.62, 1.66, -5.61]}}, "change of HSE06's formation energy in a cell of twice the area, eV": 0.07, "higher_forms_without_the_electronic_search": {"r²SCAN": [{"eV_higher": 0.31, "net_spin_moment_mu_B": 0, "new_bonds_angstrom": {"O153–Al267": 1.77, "O228–Al267": 1.7, "O238–Al267": 1.79, "O243–Al267": 1.82}}, {"eV_higher": 0.54, "net_spin_moment_mu_B": 0, "new_bonds_angstrom": {"Al136–O238": 1.84, "Ga142–O153": 2.1, "O153–O238": 1.51, "O153–Al267": 1.85, "O228–Al267": 1.7, "O235–Al267": 2.14, "O238–Al267": 1.96, "O243–Al267": 1.8}, "broken_bonds_angstrom": {"Al136–O153": 2.89, "Al145–O238": 3.86}}]}}, {"charge": "0", "formation_energy_eV": {"HSE06": 2.34, "HISS": 2.48, "r²SCAN": 2.08}, "in_HSE06": {"net_spin_moment_mu_B": 1, "atoms": [{"atom": "Al267", "bonds_angstrom": {"O228": 1.696, "O153": 1.742, "O243": 1.807, "O238": 1.84}, "bond_angles_degrees": [98.2, 99.0, 102.9, 108.7, 117.3, 125.9], "iao_charge": 1.39}, {"atom": "O238", "bonds_angstrom": {"Al145": 1.773, "Al267": 1.84}, "bond_angles_degrees": [144.9], "iao_charge": -0.6, "iao_charge_in_the_clean_stack": -0.93}], "new_bonds_angstrom": {"O153–Al267": 1.74, "O228–Al267": 1.7, "O238–Al267": 1.84, "O243–Al267": 1.81}, "largest_move_of_a_host_atom_angstrom": {"within 5 Å": 0.6, "beyond": 0.13}, "hirshfeld_spins": {"O238": 0.61, "N129": 0.23}, "hyperfine_couplings_MHz": [{"atom": "O238", "isotope": "O-17", "isotropic": -41.6, "principal_values": [-253.5, 63.3, 65.3]}, {"atom": "N129", "isotope": "N-14", "isotropic": 25.4, "principal_values": [11.4, 11.5, 53.2]}, {"atom": "Ga114", "isotope": "Ga-69", "isotropic": 3.0, "principal_values": [-15.9, -15.5, 40.5]}, {"atom": "Al267", "isotope": "Al-27", "isotropic": -16.6, "principal_values": [-17.8, -17.5, -14.3]}], "localised_orbitals": [{"eV": 1.69, "spin": "down", "filling": 0.0, "share_on_the_near_atoms": 0.87, "largest_shares": {"O238": 0.57, "N129": 0.22}}], "included_correction_for_periodic_images_eV": 0.0, "near_atoms_angstrom": {"Al267": [0.0, 0.0, 0.0], "O228": [0.3, 0.63, 1.54], "O153": [1.38, -0.31, -1.02], "O243": [-1.11, -1.38, -0.38], "O238": [-0.8, 1.3, -1.03], "Ga150": [-0.75, -1.46, -2.41], "Al136": [1.48, 0.71, -2.47], "Si189": [0.54, 2.17, 1.96], "N129": [-0.3, 0.32, -3.11], "Si204": [-2.7, -1.87, -0.02], "O242": [-0.45, 3.08, 1.07], "Al145": [-1.58, 1.65, -2.58], "O226": [2.08, 2.6, 1.64], "O235": [0.78, -2.55, 2.62], "O261": [-3.62, -0.77, -0.74], "Ga142": [2.44, -2.08, -2.35], "O265": [-3.24, -1.75, 1.51]}}, "change of HSE06's formation energy in a cell of twice the area, eV": 0.0, "higher_forms_without_the_electronic_search": {"r²SCAN": [{"eV_higher": 0.21, "net_spin_moment_mu_B": 1, "new_bonds_angstrom": {"O153–Al267": 1.8, "O228–Al267": 1.72, "O238–Al267": 1.7, "O243–Al267": 1.84}}]}}, {"charge": "−1", "formation_energy_eV": {"HSE06": 3.28, "HISS": 3.74, "r²SCAN": 2.57}, "in_HSE06": {"net_spin_moment_mu_B": 0, "atoms": [{"atom": "Al267", "bonds_angstrom": {"O228": 1.723, "O238": 1.725, "O153": 1.762, "O243": 1.868}, "bond_angles_degrees": [97.4, 100.4, 109.7, 110.6, 113.3, 124.0], "iao_charge": 1.35}], "new_bonds_angstrom": {"O153–Al267": 1.76, "O228–Al267": 1.72, "O238–Al267": 1.72, "O243–Al267": 1.87}, "largest_move_of_a_host_atom_angstrom": {"within 5 Å": 0.35, "beyond": 0.19}, "included_correction_for_periodic_images_eV": 0.16, "near_atoms_angstrom": {"Al267": [-0.23, 0.23, -0.02], "O153": [1.2, -0.13, -0.99], "O228": [0.24, 0.7, 1.57], "O243": [-1.18, -1.34, -0.41], "O238": [-1.23, 1.39, -0.82], "Ga150": [-0.73, -1.38, -2.39], "Al136": [1.4, 0.72, -2.48], "Si189": [0.56, 2.2, 2.0], "N129": [-0.32, 0.34, -3.19], "Al145": [-1.56, 1.59, -2.46], "Si204": [-2.72, -1.91, -0.05], "O242": [-0.37, 3.25, 1.21], "O235": [0.77, -2.52, 2.65], "O226": [2.12, 2.58, 1.69], "O261": [-3.79, -0.95, -0.76], "O265": [-3.23, -1.78, 1.5], "Ga142": [2.43, -2.14, -2.45]}}, "change of HSE06's formation energy in a cell of twice the area, eV": 0.0, "higher_forms_without_the_electronic_search": {"r²SCAN": [{"eV_higher": 0.08, "net_spin_moment_mu_B": 0, "new_bonds_angstrom": {"Al136–O238": 2.11, "Ga142–O153": 2.06, "O153–Al267": 1.79, "O228–Al267": 1.71, "O238–Al267": 1.78, "O243–Al267": 1.82}, "broken_bonds_angstrom": {"Ga137–O151": 2.65, "Ga142–O154": 2.61}}]}}], "to_add_to_HSE06's_formation_energies_eV": {"with Si from amorphous SiO₂ that is in equilibrium with the element O": -8.58}, "charges_tried_and_not_held": {"r²SCAN": {"+3": "a hole lay in the stack's own filled states, wholly or in part", "+2": "the charge or a change of bonds went elsewhere in the stack"}}, "agreement_of_the_functionals": {"formation_energies_of_one_sign": "3 of 3"}, "run_times": ["r²SCAN relaxation in our DFT code (266 atoms): 43 s on 16 vCPUs (AMD EPYC).", "search of the defect's forms with the learned potential PET-MAD, 2 runs (266 atoms): 271 to 379 s each on 16 vCPUs (AMD EPYC).", "r²SCAN single point with a search for lower states in our DFT code (266 atoms): 146 s on 16 vCPUs (AMD EPYC).", "r²SCAN rough single points on the proposed forms in our DFT code, 4 runs (266 atoms): 119 to 175 s each on 16 vCPUs (AMD EPYC 9755, Intel Xeon 6975P-C).", "r²SCAN relaxation in our DFT code, 22 runs (266 atoms): 13 to 66 s each on one H100.", "relaxations with a learned potential, and not DFT, 6 runs (266 atoms): 4 to 17 s each on one shared H100.", "r²SCAN single point with a search for lower states in our DFT code, 3 runs (266 atoms): 13 to 16 s each on one H100.", "HSE06 relaxation in our DFT code, 8 runs (266 to 532 atoms): 19 to 102 s each on one H100.", "HSE06 single point with a search for lower states in our DFT code (266 atoms): 35 s on one H200.", "HSE06 single point with a search for lower states in our DFT code, 6 runs (266 atoms): 38 to 86 s each on one H100.", "HISS single point with a search for lower states in our DFT code, 4 runs (266 atoms): 52 to 79 s each on one H100.", "TASK single point with a search for lower states in our DFT code, 3 runs (266 atoms): 13 to 16 s each on one H100.", "TASK single point with a search for lower states in our DFT code (266 atoms): 122 s on 16 vCPUs (AMD EPYC).", "HSE06 relaxation in our DFT code (532 atoms): 41 s on one H200."]}